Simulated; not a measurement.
{"formula": "YbTe", "space_group": "Fm-3m", "property": "the optical frequencies, with the atoms that move in each", "method": {"name": "lattice dynamics at Γ, starting from the crystal as relaxed in rVV10", "program": "VASP 6.6.1", "run_in": "rVV10", "as_run": ["VASP calculated the vibrations at Γ from displacements in rVV10, for the relaxed crystal."], "in_general": "The harmonic frequencies at the zone centre of the primitive cell are calculated in the ground state's own method and magnetic order, for a metal or an insulator. They leave out the longitudinal shift, anharmonicity and the rest of the zone, so they can't show that a crystal is stable. Against 15 or more crystals' measurements, r²SCAN's and HSE06's highest frequency was typically 2 or 3% off, more if soft. Our DFT code gives the force constants, or VASP the forces on displaced atoms, from which our own scripts take them. The scripts impose the crystal's symmetry and the acoustic sum rule, and find the modes."}, "notes": ["VASP calculated the vibrations at Γ from displacements in rVV10, for the relaxed crystal."], "structure": {"cell": {"a": 6.313}, "sites": [["Yb", "4a", 0, 0, 0], ["Te", "4b", 0.5, 0.5, 0.5]], "relaxed_in": "rVV10", "starting_structure": "a measured one from the Crystallography Open Database"}, "values": {"lowest_optical_vibration_at_Γ_in_cm⁻¹": 113, "highest_vibration_at_Γ_without_the_longitudinal_shift_in_cm⁻¹": 113}, "notes_on_the_results": {"notes": ["Optical vibrations at Γ in cm⁻¹: 113 (×3). Its kinetic energy is 58% Te and 42% Yb.", "Each element's frequency in cm⁻¹, if one of its atoms moved in every primitive cell, all in step, with the other atoms held, as a root mean square over sites and directions: Yb 74 and Te 86. The root mean square of all the frequencies at Γ, with the three acoustic ones as zero, is 80 cm⁻¹."]}, "run_times": {"this_calculation": ["VASP, rVV10 forces in one displaced cell for Γ phonons, 2 runs (2 atoms, 15×15×15 k-mesh): 1.7 min each on 16 vCPUs (Intel Xeon)."]}}